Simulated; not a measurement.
{"formula": "NiAlW2O8", "space_group": "P1", "property": "Bader charges", "method": {"name": "r²SCAN+U (U = 2.4 eV on Ni and 3 eV on W), with Bader's analysis of the density", "program": "our DFT code", "known_error": "In our tests on over 100 crystals, our DFT code's and VASP's mean charges of an element differed by 0.01 e in the median, and by about 0.3 e at most, in perchlorates, where our DFT code's match a calculation with all the electrons."}, "notes": ["Sites are numbered by element in the order of the structure's list, and are given only where an element's atoms differ by 0.05 e or more.", "A Bader charge is not an oxidation state: in a salt it's usually smaller, and in an alloy it also counts how the atoms share the space.", "Our own script averages the atoms' charges, and gives any maximum of the density on a bond between two like atoms of a non-metal or metalloid to those atoms.", "The values leave out spin–orbit coupling.", "The remaining notes are on the crystal's structure and ground state.", "The gap in r²SCAN+U may be too narrow, but a U on Mo or W can also open a gap in a crystal that is really a metal.", "The magnetic orders were compared without spin–orbit coupling, which is strong on W, and can change which is lowest.", "r²SCAN+U can choose the wrong magnetic order, or give one to a crystal that really has none."], "caution": "The crystal's structure or ground state is in some doubt; see the notes after the results.", "values": {"mean_charges_e": {"Ni": 1.39, "Al": 2.6, "W": 3.05, "O": -1.26}, "charges_of_unlike_sites_e": {"W1": 3.21, "W2": 2.88, "W3": 2.88, "W4": 3.21, "O1": -1.21, "O2": -1.34, "O3": -1.2, "O4": -1.24, "O5": -1.32, "O6": -1.19, "O7": -1.34, "O8": -1.3, "O9": -1.25, "O10": -1.32, "O11": -1.27, "O12": -1.16, "O13": -1.26, "O14": -1.19, "O15": -1.35, "O16": -1.24}, "mean_basin_volumes_Å3": {"Ni": 8.6, "Al": 3.3, "W": 9.2, "O": 11.7}}, "structure": {"cell": {"a": 4.973, "b": 5.528, "c": 9.017, "alpha": 90.27, "beta": 90.61, "gamma": 90.8}, "sites": [["Ni", "1a", 0, 0, 0], ["Ni", "1a", 0.4987, 0.2886, 0.5006], ["Al", "1a", 0.001, 0.9857, 0.5008], ["Al", "1a", 0.4979, 0.3006, 0.0016], ["W", "1a", 0.0055, 0.4792, 0.7511], ["W", "1a", 0.5061, 0.8215, 0.7479], ["W", "1a", 0.5122, 0.8234, 0.2457], ["W", "1a", 0.9971, 0.4794, 0.2527], ["O", "1a", 0.14, 0.2571, 0.3775], ["O", "1a", 0.1542, 0.7675, 0.3598], ["O", "1a", 0.1593, 0.7628, 0.8564], ["O", "1a", 0.1753, 0.2831, 0.8839], ["O", "1a", 0.3181, 0.0172, 0.6082], ["O", "1a", 0.319, 0.5319, 0.6371], ["O", "1a", 0.3287, 0.5303, 0.1355], ["O", "1a", 0.3502, 0.0456, 0.1134], ["O", "1a", 0.6383, 0.0402, 0.881], ["O", "1a", 0.6739, 0.5231, 0.8617], ["O", "1a", 0.6765, 0.0114, 0.3879], ["O", "1a", 0.6838, 0.5276, 0.3601], ["O", "1a", 0.824, 0.2871, 0.1126], ["O", "1a", 0.8262, 0.7621, 0.1309], ["O", "1a", 0.8306, 0.7609, 0.6277], ["O", "1a", 0.8577, 0.258, 0.6189]], "relaxed_in": "r²SCAN+U (U = 2.4 eV on Ni and 3 eV on W)", "starting_structure": "a calculated one from the Materials Project"}, "ground_state": {"method": "r²SCAN+U", "program": "our DFT code", "energy_above_hull_meV_per_atom": 48, "magnetic_order": "antiferromagnetic"}, "notes_on_the_results": {"notes": ["The remaining notes are on the crystal's structure and ground state.", "The ground state's band edges weren't searched for again with spin–orbit coupling, so its gap with that may be too wide."]}, "run_times": {"this_property": ["Our DFT code, r²SCAN+U single point with Bader charges (48 atoms, 96 k-points, spin-polarised): 5.6 min on 16 vCPUs (AMD EPYC)."]}}